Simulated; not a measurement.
{"formula": "K2Fe(PO4)2", "space_group": "P-3", "property": "altermagnetism and spin splitting", "method": {"name": "r²SCAN+U (U = 2.5 eV on Fe)", "program": "dft", "known_error": "Its classing of a given order agreed with a second analysis for all 137 antiferromagnets in our tests, so it is as sure as the calculated order and structure."}, "notes": ["These values belong to the calculated collinear order, which may well not be the real one, and another order would have others.", "The remaining notes are on the crystal's structure and ground state.", "In our tests on oxides, the gap in r²SCAN with a U missed measured ones by 0.5 eV on average, and was about as often too wide as too narrow.", "r²SCAN+U can choose the wrong magnetic order, or give one to a crystal that really has none."], "caution": "The crystal's structure or ground state is in some doubt; see the notes after the results.", "structure": {"cell": {"a": 5.022, "c": 8.898}, "sites": [["K", "2d", "1/3", "2/3", 0.3467], ["Fe", "1a", 0, 0, 0], ["P", "2d", "1/3", "2/3", 0.8189], ["O", "2d", "1/3", "2/3", 0.6467], ["O", "6g", 0.0734, 0.3498, 0.8702]], "relaxed_in": "r²SCAN+U (U = 2.5 eV on Fe)", "starting_structure": "a calculated one, made by putting other elements into a structure from the Materials Project or the Crystallography Open Database and relaxing it with the learned potential PET-OMat"}, "values": {"is_altermagnet": false, "largest_spin_moment_within_a_sphere_μB": 3.9}, "ground_state": {"method": "r²SCAN+U", "program": "dft", "energy_above_hull_meV_per_atom": 82, "magnetic_order": "antiferromagnetic", "kind_of_order_is_decided_in_this_method": false}, "notes_on_the_results": {"notes": ["In the calculated order, spins are opposed in 2/3 of the Fe–Fe pairs at 5.02 Å. The real crystal's pattern can be another.", "It isn't an altermagnet, since a translation takes one spin's atoms to the other's, which makes the two spins' bands the same at every k-point. None of the orders that were searched is one.", "The remaining notes are on the crystal's structure and ground state.", "In its magnetic order, a distortion strains the crystal by up to 0.9% and shifts atoms by up to 0.07 Å, which is averaged out in the structure that is given."]}}